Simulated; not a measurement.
{"formula": "Cs2NaGeSb2", "space_group": "Ibam", "property": "Bader charges", "method": {"name": "r²SCAN+rVV10, with Bader's analysis of the density", "program": "our DFT code", "known_error": "In our tests on over 100 crystals, our DFT code's and VASP's mean charges of an element differed by 0.01 e in the median, and by about 0.3 e at most, in perchlorates, where our DFT code's match a calculation with all the electrons."}, "notes": ["A Bader charge is not an oxidation state: in a salt it's usually smaller, and in an alloy it also counts how the atoms share the space.", "Our own script averages the atoms' charges, and gives any maximum of the density on a bond between two like atoms of a non-metal or metalloid to those atoms.", "Electrons between the atoms, as in an electride, count as an atom's unless the density has a maximum there.", "The values leave out spin–orbit coupling."], "values": {"mean_charges_e": {"Cs": 0.67, "Na": 0.78, "Ge": -0.02, "Sb": -1.05}, "mean_basin_volumes_Å3": {"Cs": 42.9, "Na": 10.7, "Ge": 24.2, "Sb": 51.0}}, "structure": {"cell": {"a": 7.376, "b": 16.755, "c": 7.213}, "sites": [["Cs", "8j", 0.232, 0.1712, 0], ["Na", "4a", 0, 0, 0.25], ["Ge", "4b", 0.5, 0, 0.25], ["Sb", "8j", 0.2118, 0.4103, 0]], "relaxed_in": "r²SCAN+rVV10", "starting_structure": "a calculated one from the Alexandria database"}, "ground_state": {"method": "r²SCAN+rVV10", "program": "our DFT code", "energy_above_hull_meV_per_atom": 36, "magnetic_order": "none"}, "run_times": {"this_property": ["Our DFT code, r²SCAN+rVV10 single point with Bader charges (12 atoms, 200 k-points): 14 s on 16 vCPUs (Intel Xeon)."]}}